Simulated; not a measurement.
{"formula": "Ba3Au2Zn2", "space_group": "Immm", "property": "electric field gradients and quadrupole couplings", "method": {"name": "r²SCAN", "program": "dft", "known_error": "These runs use's own PAW data, which differ from the ground state's."}, "notes": ["The gradients are for atoms at rest. Vzz is the tensor's principal value of largest size. A coupling is the size of eQVzz/h, for the isotope's tabulated quadrupole moment Q (Stone, IAEA, INDC(NDS)-0833, 2021). A site's number counts its element's sites in the structure's order.", "Spin–orbit coupling is left out, which can move the gradients at and beside Au. In our tests it moved some heavy elements' by next to nothing, and Bi's in Bi₂Se₃ by over half."], "caution": "Some of these results are doubtful; see the notes after them.", "values": {"sites": {"Ba1": {"Vzz_1e21_V_per_m2": -3.79, "asymmetry": 0.11, "isotope": "137Ba", "quadrupole_coupling_size_MHz": 21.6, "highest_NQR_line_MHz": 10.8}, "Ba2": {"Vzz_1e21_V_per_m2": -4.92, "asymmetry": 0.11, "isotope": "137Ba", "quadrupole_coupling_size_MHz": 28.1, "highest_NQR_line_MHz": 14.1}, "Au": {"Vzz_1e21_V_per_m2": 22.4, "asymmetry": 0.22, "Vzz_axis": "along a", "isotope": "197Au", "quadrupole_coupling_size_MHz": 297, "highest_NQR_line_MHz": 150}, "Zn": {"Vzz_1e21_V_per_m2": 5.09, "asymmetry": 0.48, "isotope": "67Zn", "quadrupole_coupling_size_MHz": 15.0, "highest_NQR_line_MHz": 4.33}}}, "structure": {"cell": {"a": 4.653, "b": 4.594, "c": 20.683}, "sites": [["Ba", "2a", 0, 0, 0], ["Ba", "4j", 0.5, 0, 0.3172], ["Au", "4j", 0.5, 0, 0.1336], ["Zn", "4i", 0, 0, 0.4364]], "relaxed_in": "r²SCAN", "starting_structure": "a calculated one from the Alexandria database"}, "ground_state": {"method": "r²SCAN", "program": "dft", "energy_above_hull_meV_per_atom": 16, "magnetic_order": "none"}, "notes_on_the_results": {"notes": ["By Löwdin's projections in the DFT code, Au's d orbitals hold 9.72 electrons, and dxy + dx²−y² − (dxz + dyz)/2 − dz² is 0.00, with z along the axis of Vzz. These counts move charge from anions to cations, so they compare only between sites with like neighbours, and to about 0.03 electron. A positive imbalance makes Vzz more positive, but uneven p orbitals, which aren't counted, often outweigh it.", "The gradient at Au is less sure than the known error says. Those of linear gold(I) were 11 to 38% too small, and those of square-planar gold(III) up to 1.9 mm/s off, most of all where the measured one is near zero.", "At Ba1, Ba2 and Zn, a coarser mesh of k-points may change the gradient by up to a quarter, or by 0.04 × 10²¹ V/m² where it is small."]}, "run_times": {"this_property": ["r²SCAN single point with electric field gradients (7 atoms, 1,944 k-points): 2.4 min on 4 vCPUs (Intel Xeon).", "r²SCAN single point with electric field gradients on a coarser k-mesh as a check (7 atoms, 945 k-points): 30 s on 4 vCPUs (Intel Xeon).", "r²SCAN single point (7 atoms, 432 k-points): 43 s on 4 vCPUs (AMD EPYC).", "Together these used 14 vCPU-minutes."]}}